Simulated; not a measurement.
{"formula": "SrZnAsH", "space_group": "P4/nmm", "property": "refractive index and optical absorption", "method": {"name": "r²SCAN by independent particles, moved to HSE06's gap, without excitons, local fields, phonons or spin–orbit coupling", "program": "dft", "known_error": "In our tests on 54 crystals with direct gaps over 1.2 eV, it missed the refractive index measured below the gap by 3% on average, while Abbe numbers were about a quarter too high, and absorption near the edge was often only half the measured."}, "notes": ["The onsets share the error of HSE06's gap. In our tests on 150 semiconductors to which it gave 1 to 4 eV, HSE06 missed the measured gap by 0.3 eV on average, and was up to about 1 eV too narrow in ionic ones."], "caution": "Some of these results are doubtful; see the notes after them.", "structure": {"origin_choice": 2, "cell": {"a": 4.105, "c": 8.965}, "sites": [["Sr", "2c", 0.25, 0.25, 0.3462], ["Zn", "2a", 0.75, 0.25, 0], ["As", "2c", 0.25, 0.25, 0.8287], ["H", "2b", 0.75, 0.25, 0.5]], "relaxed_in": "r²SCAN", "starting_structure": "a calculated one, made by putting other elements into a structure from the Materials Project or the Crystallography Open Database and relaxing it with the learned potential PET-OMat"}, "values": {"refractive_index_at_long_wavelengths": 2.83, "electronic_permittivity": 8.01, "refractive_index_at_589_nm": 3.15, "refractive_index_at_589_nm_by_polarisation": {"across c": 3.19, "along c": 3.07}, "birefringence_at_long_wavelengths": 0.088, "birefringence_at_589_nm": 0.115, "abbe_number": null, "onset_of_direct_absorption_at_1_per_μm_eV": 2.68, "onset_above_band_gap_eV": 1.3, "onset_of_direct_absorption_at_10_per_μm_eV": 3.1, "direct_absorption_at_589_nm_per_μm": 0.12, "efficiency_of_an_ideal_solar_cell_0.5_μm_thick_by_direct_absorption_percent": 7.1}, "ground_state": {"method": "r²SCAN", "program": "dft", "energy_above_hull_meV_per_atom": 64, "magnetic_order": "none"}, "notes_on_the_results": {"notes": ["Every transition is moved up by 0.40 eV, which makes the least direct gap 1.38 eV, as in HSE06. That is also its band gap.", "The transition across r²SCAN's least direct gap, at Z, is forbidden or nearly so: its Kane energy 2|p|²/m is under 0.01 eV. The first transition at that point whose mean Kane energy is 1 eV or more lies 1.26 eV higher.", "Direct absorption that is under 1 per μm, but can still matter in a thick piece, begins at the least direct gap of 1.38 eV.", "The polarisations' onsets lie close together: their spread, from where one reaches 1 per μm to where all do, is 0.02 eV.", "Up to 8 eV, the mean ε₂, smoothed by 0.1 eV, has a peak of 18 at 4.0 eV.", "Light of 589 nm lies above the direct gap, so the index there is the real part of a complex one, which we haven't tested and which can change fast with the wavelength. The mean index rises by 0.3344 from 656 to 486 nm, for an Abbe number of 6.4, which doesn't count, since the crystal absorbs at or near those wavelengths.", "Sunlight (AM1.5G) offers 33.7 mA/cm² above the band gap of 1.38 eV, of which a film 500 nm thick on a mirror, with no reflection at its front, absorbs 7.4. With only the radiative loss of a perfect absorber with that gap, a film's efficiency would be 7.1%.", "Spin–orbit coupling, which is left out, narrows the band gap by 0.08 eV, and may move the onsets by as much.", "The remaining notes are on the crystal's structure and ground state.", "The crystal lies 64 meV per atom above another structure of this formula, one from Alexandria in space group P3m1.", "At its size, the gap in r²SCAN is typically 20 to 40% too narrow, by our tests, and can be under half the real one."]}, "run_times": {"this_property": ["HSE06 single point with band energies (8 atoms, 147 k-points, bands at 1 k-point): 16 s on 16 vCPUs (Intel Xeon).", "r²SCAN single point with independent-particle optics (8 atoms, 100 k-points, 50-point k-mesh for the optics, 79 bands, k·p interpolation between the k-points): 41 s on 4 vCPUs (Intel Xeon).", "r²SCAN single point with independent-particle optics (8 atoms, 100 k-points, 1 k-point for the optics, 22 empty bands): 11 s on 4 vCPUs (Intel Xeon).", "Together these used 7.7 vCPU-minutes."]}}